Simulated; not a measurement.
{"formula": "NaCaBeSi2O6F", "space_group": "P2_12_12_1", "property": "electric field gradients and quadrupole couplings", "method": {"name": "r²SCAN", "program": "dft", "known_error": "In our tests on 74 crystals, 83 quadrupole couplings of various elements lay typically 10% from the measured ones, and within 25% four times in five, though small ones can be far off."}, "notes": ["The gradients are for atoms at rest. Vzz is the tensor's principal value of largest size. A coupling is the size of eQVzz/h, for the isotope's tabulated quadrupole moment Q (Stone, IAEA, INDC(NDS)-0833, 2021). A site's number counts its element's sites in the structure's order.", "The remaining notes are on the crystal's structure and ground state.", "The gap in r²SCAN is typically 20 to 30% too narrow, by our tests."], "caution": "Some of these results are doubtful; see the notes after them.", "structure": {"cell": {"a": 7.38, "b": 7.401, "c": 9.941}, "sites": [["Na", "4a", 0.1054, 0.183, 0.2454], ["Ca", "4a", 0.0781, 0.1452, 0.7609], ["Be", "4a", 0.1206, 0.8589, 0.5332], ["Si", "4a", 0.0984, 0.8579, 0.0242], ["Si", "4a", 0.2349, 0.4907, 0.9998], ["O", "4a", 0.0784, 0.4119, 0.903], ["O", "4a", 0.0906, 0.8546, 0.8643], ["O", "4a", 0.1011, 0.4141, 0.4107], ["O", "4a", 0.1458, 0.657, 0.0904], ["O", "4a", 0.1779, 0.6622, 0.5949], ["O", "4a", 0.244, 0.992, 0.0901], ["F", "4a", 0.1232, 0.8519, 0.3738]], "relaxed_in": "r²SCAN", "starting_structure": "a measured one from the Crystallography Open Database"}, "values": {"sites": {"Na": {"Vzz_1e21_V_per_m2": -0.83, "asymmetry": 0.39, "Vzz_axis": "towards a neighbouring O", "isotope": "23Na", "quadrupole_coupling_size_MHz": 2.09, "highest_NQR_line_MHz": 1.07}, "Ca": {"Vzz_1e21_V_per_m2": -3.02, "asymmetry": 0.84, "isotope": "43Ca", "quadrupole_coupling_size_MHz": 2.98, "highest_NQR_line_MHz": 0.591}, "Be": {"Vzz_1e21_V_per_m2": 0.163, "asymmetry": 0.54, "isotope": "9Be", "quadrupole_coupling_size_MHz": 0.209, "highest_NQR_line_MHz": 0.109}, "Si1": {"Vzz_1e21_V_per_m2": -3.28, "asymmetry": 0.4}, "Si2": {"Vzz_1e21_V_per_m2": 2.97, "asymmetry": 0.67}, "O1": {"Vzz_1e21_V_per_m2": 5.05, "asymmetry": 0.53, "isotope": "17O", "quadrupole_coupling_size_MHz": 3.13, "highest_NQR_line_MHz": 0.893}, "O2": {"Vzz_1e21_V_per_m2": 4.05, "asymmetry": 0.35, "isotope": "17O", "quadrupole_coupling_size_MHz": 2.51, "highest_NQR_line_MHz": 0.734}, "O3": {"Vzz_1e21_V_per_m2": 7.55, "asymmetry": 0.49, "isotope": "17O", "quadrupole_coupling_size_MHz": 4.68, "highest_NQR_line_MHz": 1.35}, "O4": {"Vzz_1e21_V_per_m2": 7.26, "asymmetry": 0.58, "isotope": "17O", "quadrupole_coupling_size_MHz": 4.49, "highest_NQR_line_MHz": 1.27}, "O5": {"Vzz_1e21_V_per_m2": 5.37, "asymmetry": 0.41, "isotope": "17O", "quadrupole_coupling_size_MHz": 3.32, "highest_NQR_line_MHz": 0.967}, "O6": {"Vzz_1e21_V_per_m2": 4.92, "asymmetry": 0.39, "isotope": "17O", "quadrupole_coupling_size_MHz": 3.05, "highest_NQR_line_MHz": 0.889}, "F": {"Vzz_1e21_V_per_m2": 5.57, "asymmetry": 0.4}}}, "ground_state": {"method": "r²SCAN", "program": "dft", "energy_above_hull_meV_per_atom": 0, "magnetic_order": "none"}, "notes_on_the_results": {"notes": ["Where the asymmetry is near 1, Vzz's sign and axis say little."]}, "run_times": {"this_property": ["r²SCAN single point with electric field gradients (48 atoms, 72 k-points): 23 s on 16 vCPUs (AMD EPYC)."]}}